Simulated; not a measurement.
{"formula": "NiGaTe2", "space_group": "I-42d", "property": "orbital make-up of the electronic states", "method": {"name": "r²SCAN+rVV10, with Löwdin's projections of the states", "program": "our DFT code", "known_error": "In our tests on 61 crystals, our DFT code and VASP agreed within 0.05 eV on a centre and 1 point on a share nine times in ten, but another choice of orbitals often changes a share by 10 to 60% of itself, and typically moves a centre by 0.1 eV, or by 0.3 for an early metal's d and 0.7 for a metal's p."}, "notes": ["Our DFT code projects the states on free atoms' orbitals, made orthogonal by Löwdin's method, and our own script averages over energy, so counts and shares are approximate.", "A shell's centre is the mean energy of the middle 80% of its filled states, over all its element's atoms, and its marks are the means around their 10% and 90% points. Its count includes its share of the bonds, so a formally empty shell has one too.", "Energies are from the Fermi level, and states are counted down to −12 eV, or −17 for Ga 4s, Ga 4p, Te 5s and Te 5p. A shell may have gaps between its marks, so its centre is a mean and needn't be a level. Weight in a distant band can pull a mark far out, and the centre too.", "Densities of states are of both spins, and are converged to about 5%, except beside narrow peaks and in dips. Those at the Fermi level are averaged over about 0.1 eV, so beside a steep edge they take in its tail.", "The rest of the states lies in shells that aren't named, such as most elements' outer s, or in no orbital, as between the atoms. Most metals' empty p shells aren't projected on, so their neighbours' counts and shares take in part of that weight.", "These states are calculated without spin–orbit coupling, which would split Te 5p."], "caution": "The crystal's structure or ground state is in some doubt; see the notes after the results.", "structure": {"cell": {"a": 5.918, "c": 11.74}, "sites": [["Ni", "4a", 0, 0, 0], ["Ga", "4b", 0, 0, 0.5], ["Te", "8d", 0.2214, 0.25, 0.125]], "relaxed_in": "r²SCAN+rVV10", "starting_structure": "a calculated one from the Alexandria database"}, "values": {"filled_shells": {"Ni 3d": {"electrons_per_atom": 8.9, "centre_eV": -1.58, "lower_mark_eV": -3.4, "upper_mark_eV": -0.5}, "Ga 4s": {"electrons_per_atom": 1.3, "centre_eV": -7.03, "lower_mark_eV": -12.5, "upper_mark_eV": -2.0}, "Ga 4p": {"electrons_per_atom": 1.9, "centre_eV": null, "lower_mark_eV": null, "upper_mark_eV": -1.1}, "Te 5s": {"electrons_per_atom": 1.7, "centre_eV": -12.07, "lower_mark_eV": -12.9, "upper_mark_eV": -8.2}, "Te 5p": {"electrons_per_atom": 4.3, "centre_eV": -3.76, "lower_mark_eV": -6.3, "upper_mark_eV": -1.4}}, "states_at_the_fermi_level_per_eV_per_atom": 0.55, "mean_states_per_eV_per_atom_in_ranges_from_the_fermi_level": {"−1.5 to 0 eV": 1.13, "−0.3 to 0 eV": 0.69, "0 to 0.3 eV": 0.52, "0 to 1.5 eV": 0.2}, "shares_at_the_fermi_level_percent": {"Ni 3d": 54, "Te 5p": 32, "Ga 4p": 5, "Te 5s": 2, "Ga 4s": 1, "the rest": 5}, "states_at_the_fermi_level_per_eV_per_atom_of_its_element": {"Ni 3d": 1.18, "Ga 4s": 0.031, "Ga 4p": 0.12, "Te 5s": 0.026, "Te 5p": 0.35}}, "ground_state": {"method": "r²SCAN+rVV10", "program": "our DFT code", "energy_above_hull_meV_per_atom": 114, "magnetic_order": "ferromagnetic"}, "notes_on_the_results": {"notes": ["Part of Ga 4p lies far down, among the s bands, which pull its lower mark down to −12.2 eV, and can pull its centre too, which comes out at −5.14 eV, so neither is given as a value.", "Within 1.5 eV of the Fermi level the density of states, per eV and atom and averaged over about 0.1 eV, is highest (2.17) at −1.35 eV. It stays above half of that from −1.83 to −1.12 eV, which reaches beyond those 1.5 eV. Within 1.5 eV of the Fermi level it is lowest (0.013) at +1.05 eV.", "The remaining notes are on the crystal's structure and ground state.", "DFT often gives a metal weak moments that the real one lacks, so this one's may not be real.", "The Ni ions lie on a symmetry axis and, by a rough count from the net moment, may have their d level partly filled, and no run started from a Jahn–Teller distortion that alternates from ion to ion. So r²SCAN+rVV10 could have missed a gap that needs such a distortion, or an order of the orbitals or charges."]}, "run_times": {"this_property": ["Our DFT code, r²SCAN+rVV10 single point with density of states, 2 runs (8 atoms, 13×13×13 k-mesh for the density of states, spin-polarised): 72 s (7×7×7 k-mesh) and 4.5 min (10×10×10 k-mesh) on 16 vCPUs."]}}